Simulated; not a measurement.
{"formula": "Cs2NaAsO4", "space_group": "P2_1/m", "property": "electronic permittivity and Born charges", "method": {"name": "HSE06 perturbation theory, with the ions held, on the structure from r²SCAN", "program": "dft", "known_error": "In our tests of HSE06 on 19 crystals without moments, the electronic permittivity was typically 2% from the measured one, and at worst 35% too low."}, "notes": ["The indices and the reflectance, at normal incidence, hold well below the gap and above the vibrations, and the polarisability is by Clausius and Mossotti's relation. A single permittivity is a mean over directions, and the single index and the reflectance follow from the mean electronic permittivity. The principal indices are listed lowest first, and the birefringence is their spread.", "Tensors have x along a and y in the plane of a and b, and a Born tensor is that of the atom at its site's listed position, with a row for each direction of the field. An element's sites are numbered in the structure's order.", "The structure's stability wasn't tested in HSE06.", "The remaining notes are on the crystal's structure and ground state.", "The gap in r²SCAN is typically 20 to 30% too narrow, by our tests."], "values": {"electronic_permittivity": 2.68, "refractive_index": 1.64, "principal_refractive_indices": [1.631, 1.634, 1.644], "birefringence": 0.013, "reflectance_below_the_gap": 0.058, "electronic_polarisability_Å3_per_formula_unit": 13.2, "electronic_permittivity_tensor": [[2.66, 0, -0.01], [0, 2.67, 0], [-0.01, 0, 2.7]], "born_charges_e": [{"site": "Cs1", "mean": 1.37, "tensor": [[1.2, 0, 0.02], [0, 1.41, 0], [0.05, 0, 1.49]]}, {"site": "Cs2", "mean": 1.31, "tensor": [[1.38, 0, 0.06], [0, 1.33, 0], [0.06, 0, 1.22]]}, {"site": "Na", "mean": 1.16, "tensor": [[1.21, 0, 0.06], [0, 1.09, 0], [0.02, 0, 1.17]]}, {"site": "As", "mean": 2.95, "tensor": [[2.88, 0, -0.06], [0, 2.96, 0], [-0.08, 0, 3.02]]}, {"site": "O1", "mean": -1.72, "tensor": [[-1.5, 0, 0], [0, -1.43, 0], [0.01, 0, -2.23]]}, {"site": "O2", "mean": -1.71, "tensor": [[-2.1, 0, 0.22], [0, -1.45, 0], [0.21, 0, -1.58]]}, {"site": "O3", "mean": -1.68, "tensor": [[-1.54, 0.33, -0.15], [0.41, -1.96, 0.22], [-0.14, 0.18, -1.55]]}]}, "structure": {"cell": {"a": 6.052, "b": 6.158, "c": 8.29, "beta": 92.25}, "sites": [["Cs", "2e", 0.1639, 0.25, 0.1878], ["Cs", "2e", 0.7017, 0.25, 0.4934], ["Na", "2e", 0.6389, 0.25, 0.9775], ["As", "2e", 0.2132, 0.25, 0.7613], ["O", "2e", 0.2023, 0.25, 0.5567], ["O", "2e", 0.9526, 0.25, 0.8306], ["O", "4f", 0.3543, 0.0283, 0.8325]], "relaxed_in": "r²SCAN", "starting_structure": "a measured one from the Crystallography Open Database"}, "ground_state": {"method": "r²SCAN", "program": "dft", "energy_above_hull_meV_per_atom": 0, "magnetic_order": "none"}, "run_times": {"this_property": ["HSE06 single point (16 atoms, 8 k-points): 12 s on 16 vCPUs (AMD EPYC).", "HSE06 DFPT permittivity and Born charges with their ground state (16 atoms, 8 k-points, further k-points of its own for the field's response): 67 s on 16 vCPUs (AMD EPYC).", "Together these used 21 vCPU-minutes."]}}